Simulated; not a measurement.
{"material": "amorphous Si₃₁In₁₁Te₅₈", "family": "selector and phase-change alloys", "design": {"base": "Te", "second": "In", "second_percent": 11, "third": "Si", "third_percent": 31, "fourth": null, "fourth_percent": 0}, "nominal_atomic_percent": {"In": 11.0, "Si": 31.0, "Te": 58.0}, "method": "One cell of this glass, which learned potentials quenched from the melt and DFT then relaxed. One cell's values scatter about the glass's. The melts were cooled under a load, which was chosen to bring six trial glasses near their measured densities. So fast a quench leaves more disorder than a real glass has, and the composition may really crystallise or unmix. VASP then calculated the cells in r²SCAN+rVV10 at one k-point, without spin. A cell counts as relaxed if no force is over 0.15 eV/Å. A learned potential proposes how the ions follow a strain or a field, and directions in which it slides are pinned. That can leave one cell's modulus a fifth too high. The moduli are Voigt's averages, an upper bound. Neighbours are counted within 0.4 Å of the sum of their covalent radii but not across four-membered rings, and their means are over the atoms. The mean bond length averages each kind of bond's median. The formation energy is from the elements' crystals and molecules, whose runs had their own cutoff and k-meshes, with no correction. The electrons' responses are plain r²SCAN's. The spectrum is of independent electrons on a finer mesh, with the empty bands raised by HSE06's shift. Tauc's line is fitted where α is 100,000 to 400,000 per cm. The index is at 1550 nm, from that spectrum alone. The index leaves out the defects' absorption, below the Tauc gap or under 0.25 eV in r²SCAN. A nearly gapless cell's index can be a fifth from the others'.", "check_against_measurements": {"summary": "Against measurements on chalcogenide films and glasses, this method's mean error, and its root-mean-square error in a change, were: density 3% low and 4% (32 cases, and 1 with no value); Young's modulus 14% low and 20% (32 cases); index 7% high and 11% (18 cases); dielectric constant κ 4% high and 24% (8 cases, and 2 with no value); Tauc gap 22% low and 29% (27 cases). Over amorphous materials of all sorts, they were 1% high and 2% for 50 bond lengths, and 1% high and 13% for 53 coordination numbers. Between like materials the Tauc gap did no better than predicting no change. There were too few cases to judge dielectric constant κ. No formation energy or thermal conductivity was compared.", "properties": {"density": {"bar": "met", "least_change_taken_as_resolved": "10%"}, "Young's modulus": {"bar": "missed, with an error in a change of 20%, against a bar of 13% and 44% for predicting no change", "least_change_taken_as_resolved": "22%"}, "refractive index": {"bar": "missed, with an error in a change of 11%, against a bar of 3.5% and 22% for predicting no change", "least_change_taken_as_resolved": "13%"}, "mean bond length": {"bar": "missed, with an error in a change of 2.7% among films, against a bar of 2% and 22% for predicting no change", "least_change_taken_as_resolved": "4%"}, "mean coordination number": {"bar": "missed, with an error in a change of 13% (15% among films), against a bar of 10% and 69% for predicting no change", "least_change_taken_as_resolved": "17%"}}, "failed": {"Tauc gap, between like materials": "an error in a change of 29%, against a bar of 9% and 24% for predicting no change"}}, "atoms_in_the_cell": {"In": 10, "Si": 30, "Te": 56}, "density_g_per_cm3": 4.592, "youngs_modulus_gpa": 20.184, "mean_coordination": 2.875, "mean_bond_length_angstrom": 2.594, "formation_energy_ev_per_atom": -0.058, "bulk_modulus_gpa": 14.709, "shear_modulus_gpa": 7.938, "failures": [], "structure_from_the_learned_potential": {"cubic_cell_side_angstrom": 14.804, "positions_angstrom": {"In": [[3.72, 14.589, 10.319], [0.069, 7.516, 5.691], [9.43, 5.05, 10.334], [9.474, 1.731, 13.67], [11.215, 9.766, 10.372], [6.219, 3.112, 8.822], [0.703, 11.716, 9.103], [1.464, 12.23, 13.962], [11.957, 9.196, 4.308], [9.696, 0.175, 9.958]], "Si": [[6.639, 7.9, 14.803], [14.669, 3.98, 7.687], [12.396, 5.098, 4.397], [8.701, 5.701, 2.587], [2.323, 1.539, 6.687], [13.668, 9.141, 13.399], [12.387, 2.207, 11.841], [12.992, 11.02, 6.941], [5.496, 13.263, 2.699], [0.623, 4.608, 11.187], [4.734, 10.534, 9.213], [6.485, 7.715, 11.023], [4.661, 5.397, 2.242], [13.96, 1.481, 4.523], [1.126, 6.232, 12.841], [8.916, 13.524, 1.717], [7.986, 5.309, 6.182], [5.411, 13.272, 0.299], [4.518, 10.157, 1.829], [11.503, 0.315, 2.754], [7.414, 7.973, 8.919], [1.971, 4.965, 7.716], [13.986, 8.102, 0.638], [13.841, 3.643, 5.471], [3.996, 0.29, 14.546], [4.644, 1.885, 1.319], [6.762, 4.399, 2.693], [7.77, 12.329, 9.253], [3.243, 8.235, 1.763], [4.524, 6.822, 0.347]], "Te": [[0.931, 8.63, 12.067], [11.477, 8.242, 12.663], [8.573, 7.237, 4.578], [3.791, 11.683, 3.658], [13.641, 13.262, 7.721], [9.88, 7.652, 8.886], [14.505, 5.7, 0.065], [6.05, 6.429, 7.435], [11.852, 0.251, 13.318], [3.634, 5.724, 13.072], [11.779, 0.378, 5.267], [2.896, 3.606, 1.829], [4.049, 1.641, 12.413], [2.074, 7.437, 7.552], [14.549, 10.314, 4.993], [9.524, 3.898, 7.697], [12.08, 6.903, 6.124], [2.985, 11.121, 7.555], [3.762, 7.06, 3.941], [7.409, 9.244, 12.76], [8.209, 14.149, 7.651], [10.639, 10.95, 6.049], [11.911, 1.699, 9.42], [10.93, 4.171, 12.682], [13.561, 11.604, 13.616], [6.959, 9.555, 1.871], [0.44, 1.618, 8.363], [3.268, 3.792, 5.946], [9.706, 12.138, 10.914], [5.086, 0.77, 3.541], [6.825, 5.271, 11.487], [10.864, 4.313, 2.556], [6.973, 10.27, 7.777], [13.532, 1.598, 2.009], [7.726, 12.634, 3.729], [1.776, 14.503, 0.717], [1.026, 9.474, 1.708], [13.628, 9.437, 8.881], [7.695, 1.294, 11.505], [4.2, 11.146, 14.246], [4.33, 0.318, 7.635], [9.258, 1.268, 1.923], [0.027, 2.484, 12.426], [5.666, 12.402, 10.8], [11.307, 12.774, 1.786], [0.097, 5.345, 3.736], [1.397, 0.331, 4.642], [6.634, 3.189, 0.432], [7.115, 3.262, 4.952], [13.55, 5.271, 9.587], [1.389, 13.332, 11.262], [2.877, 4.323, 9.975], [8.745, 6.506, 0.212], [7.804, 13.082, 14.289], [4.128, 8.402, 10.422], [11.708, 8.405, 1.688]]}}, "structure_relaxed_by_dft": {"cubic_cell_side_angstrom": 14.894, "positions_angstrom": {"In": [[3.652, 14.615, 10.409], [0.224, 7.389, 5.624], [9.511, 5.044, 10.223], [9.978, 2.935, 14.157], [11.254, 10.352, 9.918], [6.098, 3.251, 8.467], [0.875, 11.598, 9.07], [1.407, 12.28, 14.05], [12.115, 9.008, 4.298], [9.687, 0.471, 10.688]], "Si": [[6.499, 7.932, 14.828], [0.022, 3.927, 7.674], [12.264, 4.981, 4.484], [8.691, 5.546, 2.289], [2.377, 1.429, 6.713], [13.636, 9.229, 13.318], [12.554, 2.402, 11.951], [13.296, 10.866, 6.919], [5.33, 13.218, 2.797], [0.732, 4.63, 11.156], [4.928, 10.6, 9.216], [6.564, 7.733, 10.995], [4.584, 5.389, 2.194], [13.998, 1.481, 4.719], [1.122, 6.281, 12.831], [8.8, 13.518, 2.046], [8.221, 5.34, 6.128], [5.302, 13.319, 0.408], [4.365, 10.149, 1.769], [11.455, 0.193, 3.008], [7.661, 8.06, 8.967], [2.127, 4.913, 7.7], [13.961, 8.119, 0.444], [13.842, 3.656, 5.599], [3.913, 0.242, 14.663], [4.56, 1.812, 1.381], [6.68, 4.422, 2.67], [7.8, 12.726, 9.76], [3.093, 8.217, 1.672], [4.418, 6.82, 0.299]], "Te": [[0.918, 8.686, 12.099], [11.396, 8.701, 12.492], [8.99, 7.027, 4.347], [3.508, 11.662, 3.562], [13.971, 13.157, 7.602], [10.056, 7.599, 8.965], [14.59, 5.721, 14.854], [6.329, 6.614, 7.328], [11.831, 0.776, 13.741], [3.605, 5.737, 13.102], [11.866, 0.297, 5.497], [2.84, 3.561, 1.887], [4.198, 1.526, 12.507], [2.287, 7.368, 7.453], [14.753, 10.17, 4.889], [9.688, 3.826, 7.617], [12.41, 6.877, 6.271], [3.218, 11.172, 7.529], [3.614, 7.045, 3.852], [7.27, 9.315, 12.816], [8.103, 14.708, 8.326], [10.893, 10.772, 6.135], [12.041, 1.499, 9.656], [11.474, 4.746, 12.301], [13.603, 11.686, 13.744], [6.81, 9.55, 1.858], [0.573, 1.586, 8.463], [3.431, 3.651, 5.981], [9.585, 12.615, 11.477], [4.983, 0.664, 3.613], [6.906, 5.259, 11.369], [10.716, 4.104, 1.818], [7.323, 10.547, 8.131], [13.472, 1.524, 2.219], [7.463, 12.425, 3.894], [1.609, 14.66, 0.589], [0.921, 9.47, 1.559], [14.011, 9.359, 8.868], [8.064, 2.12, 12.207], [4.116, 11.214, 14.315], [4.394, 0.282, 7.736], [9.179, 1.086, 2.399], [0.148, 2.523, 12.447], [5.558, 12.439, 10.984], [11.197, 12.741, 2.008], [14.883, 5.186, 3.762], [1.367, 0.346, 4.647], [6.621, 3.004, 0.58], [7.185, 3.35, 4.935], [13.791, 5.253, 9.503], [1.329, 13.293, 11.27], [3.017, 4.339, 9.995], [8.611, 6.581, 0.019], [7.703, 13.328, 14.625], [4.253, 8.409, 10.258], [11.732, 8.376, 1.599]]}}, "run_times": ["melt and quench on a learned NEP in LAMMPS, and an anneal on PET-MAD-S 1.6, 6 runs (96 to 104 atoms): 879 to 958 s each on 4 vCPUs (AMD EPYC).", "r²SCAN+rVV10 relaxation in VASP, 6 runs (96 to 104 atoms): 585 to 1,510 s each on 16 vCPUs (AMD EPYC, Intel Xeon).", "r²SCAN response to a field in VASP, with no result: 87 s on 16 vCPUs (AMD EPYC).", "r²SCAN+rVV10 elastic constants in VASP, 6 runs (96 to 104 atoms): 825 to 1,290 s each on 16 vCPUs (AMD EPYC, Intel Xeon).", "HSE06 levels in VASP, 4 runs (96 to 104 atoms): 154 to 250 s each on 16 vCPUs (AMD EPYC).", "r²SCAN optical spectrum in VASP, 4 runs (96 to 104 atoms): 390 to 591 s each on 16 vCPUs (AMD EPYC, Intel Xeon).", "r²SCAN response to a field in VASP, 3 runs (96 to 104 atoms): 906 to 2,755 s each on 16 vCPUs (AMD EPYC, Intel Xeon).", "r²SCAN+rVV10 force constants in VASP, 3 runs (96 to 104 atoms): 577 to 833 s each on 16 vCPUs (AMD EPYC, Intel Xeon)."]}